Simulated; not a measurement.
{"formula": "Cs2PtC2", "space_group": "P-3m1", "property": "point defect", "of": {"defect": "B on C's site"}, "method": {"name": "HSE06 supercell at one k-point, with the atoms held where r²SCAN left them after a search in PBEsol, and corrected for its size", "program": "VASP 6.6.1, with our DFT code for the band gap and the permittivities, and pydefect 0.10.1 for the correction"}, "notes": ["Charges from +1 to −1 were calculated, in a supercell of 50 atoms whose images lie 11.4 Å apart. There, at one mean-value k-point, away from Γ, VASP relaxed seven defect structures with PBEsol, and then, with r²SCAN, the best at each charge that the defect held. A relaxation stops, often at its first step in the second functional, once it is predicted to gain under 4 meV more in the first or 8 meV in the second, and that gain is counted. One that runs out of steps may have up to 50 meV left. The size correction (after Kumagai and Oba) uses a static permittivity of 7 to 27 by axis.", "This method has missed carriers that trap themselves on low-spin Co in its oxides, so it may miss one on Pt here, and a level near a band edge may in truth be deeper.", "Each charge's spin was chosen at a k-point that splits degenerate levels, and in PBEsol unless another came close there, so a higher one may be the true one. Only the nearest neighbours are listed, so longer bonds may be left out.", "The remaining notes are on the crystal's structure and ground state.", "In an intermetallic compound, boride, carbide or silicide of a transition metal, the gap in r²SCAN can be too wide as well as too narrow.", "With spin–orbit coupling a gap in r²SCAN is usually too narrow, so it needn't be nearer the real one than the gap without."], "caution": "Some of these results are doubtful; see the notes after them.", "structure": {"cell": {"a": 5.69, "c": 5.216}, "sites": [["Cs", "2d", "1/3", "2/3", 0.2757], ["Pt", "1a", 0, 0, 0], ["C", "2c", 0, 0, 0.3786]], "relaxed_in": "r²SCAN", "starting_structure": "a measured one from the Crystallography Open Database"}, "values": {"host_band_gap_eV": 1.93, "stable_charges": [0, -1], "further_charges_may_be_stable": true, "transition_levels": [{"charges": "0/-1", "above_valence_band_eV": 0.91, "below_conduction_band_eV": 1.02}]}, "ground_state": {"method": "r²SCAN", "program": "our DFT code", "energy_above_hull_meV_per_atom": 0, "magnetic_order": "none"}, "notes_on_the_results": {"notes": ["VASP then ran HSE06 on four of the defect's structures and on the perfect cell, with the atoms held. Those are the states that were stable in r²SCAN or might become so, and the hybrid hasn't tested any other charge. The valence-band top is the perfect cell's highest level, moved by r²SCAN's step from its k-point to the true top, and the gap of 1.9 eV is HSE06's by our DFT code. These values leave out spin–orbit coupling, which narrows the ground state's gap by 0.41 eV.", "A charge of +1 isn't counted, since its last carriers may belong to the host, and stay near the defect only in so small a cell. But it may be a real state of the defect.", "As the Fermi level rises through the gap, the defect's charge seems to go from +1 to 0, then −1. (+1/0) isn't settled, and came out 0.31 eV above the valence-band top and 1.62 eV below the conduction-band bottom. (0/−1) lies 0.91 eV above the valence-band top and 1.02 eV below the conduction-band bottom.", "Counting from the valence-band top, the study from r²SCAN's energies, in the same gap, has (0/−1) at 1.01 eV.", "At a charge of −1, it has 1 C at 1.39 Å, where C had 1 C at 1.27 Å. At a charge of 0, with one unpaired electron and 61% of the atoms' spin on two Pt and one C, it has 1 C at 1.41 Å, where C had 1 C at 1.27 Å. At a charge of +1, with two unpaired electrons and 59% of the atoms' spin on two Pt and one C, it has 1 C at 1.42 Å, where C had 1 C at 1.27 Å.", "At a charge of +1, HSE06 leaves a force of 1.0 eV/Å, net of any in the perfect cell, on an atom, so that state might gain up to some tenths of an eV by relaxing."], "on_the_method": {"known_error": "Only two deep acceptors' levels were checked, which were 0.06 and 0.13 eV deeper than measured."}}, "run_times": {"this_property": ["Our DFT code, r²SCAN single point, 2 runs (5 atoms): 7 s (80 k-points) and 7 s (336 k-points) on 4 vCPUs (AMD EPYC).", "Our DFT code, HSE06 single point with band energies (5 atoms, 5×5×5 k-mesh, bands at 8 k-points): 74 s on 16 vCPUs (Intel Xeon).", "Our DFT code, r²SCAN single point with band energies (5 atoms, 150 k-points, bands at 4 k-points): 7 s on 4 vCPUs (Intel Xeon).", "Our DFT code, r²SCAN DFPT Γ-point phonons, permittivity and Born charges with their ground state (5 atoms, 180 k-points, 9×9×9 k-mesh for the density and further k-points of its own for the field's response): 30 s on 16 vCPUs (AMD EPYC).", "Our DFT code, r²SCAN DFPT Γ-point phonons with their ground state (5 atoms, 750 k-points): 24 s on 16 vCPUs (AMD EPYC).", "pydefect, finite-size charge corrections, 24 runs: 2 to 8 s each on 4 vCPUs, summing to 66 s.", "Its runs, timed or not, include those on the perfect crystal, and the semilocal search for the defect's structures."]}}